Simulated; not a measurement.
{"material": "amorphous Hf₅₇Zr₂₇Si₁₆ oxynitride with 18% N", "family": "amorphous high-κ oxides", "design": {"base": "Hf", "second": "Zr", "second_percent": 27, "third": "Si", "third_percent": 16, "fourth": null, "fourth_percent": 0, "nitrogen": 18}, "nominal_atomic_percent": {"Hf": 20.11, "N": 11.65, "O": 53.07, "Si": 5.64, "Zr": 9.52}, "method": "The learned potential PET-MAD-S 1.6 cooled 6 melts of about 103 atoms (starting temperature 4300 to 4500 K) at 94 to 99 K/ps, with its pressure corrected to DFT's, to 45% of their starting temperature, and then to 300 K in a few ps. r²SCAN+rVV10 then relaxed each glass's atoms and volume at 0 K. Springs kept the hot anions from pairing. So fast a quench leaves more disorder than a real glass has, and the composition may really crystallise or unmix. VASP then calculated the cells in r²SCAN+rVV10 at one k-point, without spin. A cell counts as relaxed if no force is over 0.15 eV/Å. A learned potential proposes how the ions follow a strain or a field, and directions in which it slides are pinned. That can leave one cell's modulus a fifth too high. The moduli are Voigt's averages, an upper bound. Neighbours are counted within 1.32 times the cation's usual distance to its three nearest anions, and their means are over the cations. The mean bond length averages each kind of bond's median. The formation energy is from the elements' crystals and molecules, whose runs had their own cutoff and k-meshes, with no correction. The electrons' responses are plain r²SCAN's. The spectrum is of independent electrons on a finer mesh, with the empty bands raised by HSE06's shift. Tauc's line is fitted where α is 30,000 to 200,000 per cm, and no gap is given where it ends well below the cells' lowest transitions. The index is at 633 nm, from ε∞ in a finite field, with that spectrum's dispersion.", "check_against_measurements": {"summary": "Against measurements on dense films and bulk glasses of oxides and oxynitrides, this method's mean error, and its root-mean-square error in a change, were: density 1% low and 5% (45 cases); Young's modulus 18% low and 21% (29 cases); index 1% high and 3% (34 cases); dielectric constant κ 3% low and 37% (76 cases); Tauc gap 13% low and 23% (31 cases, and 1 with no value). Over amorphous materials of all sorts, they were 1% high and 2% for 50 bond lengths, and 1% high and 13% for 53 coordination numbers. No formation energy or thermal conductivity was compared.", "properties": {"density": {"bar": "met", "least_change_taken_as_resolved": "12%"}, "Young's modulus": {"bar": "missed, with an error in a change of 21% (23% among films), against a bar of 11% and 64% for predicting no change", "least_change_taken_as_resolved": "26%"}, "refractive index": {"bar": "missed, with an error in a change of 4.1% among films, against a bar of 3.5% and 19% for predicting no change", "least_change_taken_as_resolved": "7%"}, "dielectric constant κ": {"bar": "missed, with an error in a change of 37% (45% among films), against a bar of 15% and 90% for predicting no change", "least_change_taken_as_resolved": "57%"}, "Tauc gap": {"bar": "missed, with an error in a change of 23%, against a bar of 9% and 39% for predicting no change", "least_change_taken_as_resolved": "26%"}, "mean bond length": {"bar": "missed, with an error in a change of 2.7% among films, against a bar of 2% and 22% for predicting no change", "least_change_taken_as_resolved": "4%"}, "mean coordination number": {"bar": "missed, with an error in a change of 13% (15% among films), against a bar of 10% and 69% for predicting no change", "least_change_taken_as_resolved": "17%"}}}, "density_g_per_cm3": {"mean": 7.537, "standard_error": 0.045, "cells": 6}, "youngs_modulus_gpa": {"mean": 139.553, "standard_error": 8.462, "cells": 6}, "refractive_index": {"mean": 2.179, "standard_error": 0.006, "cells": 4}, "static_dielectric_constant": {"mean": 19.405, "standard_error": 0.593, "cells": 4}, "tauc_gap_ev": {"mean": 3.945, "standard_error": 0.068, "cells": 4}, "mean_coordination": {"mean": 5.936, "standard_error": 0.018, "cells": 6}, "mean_bond_length_angstrom": {"mean": 2.079, "standard_error": 0.002, "cells": 6}, "formation_energy_ev_per_atom": {"mean": -3.188, "standard_error": 0.008, "cells": 6}, "reuss_lower_bound_on_youngs_modulus_gpa": 127.915, "neighbours": {"Hf": {"N": {"number": 1.258, "median_distance_angstrom": 2.149}, "O": {"number": 5.016, "median_distance_angstrom": 2.117}}, "N": {"Hf": {"number": 2.167, "median_distance_angstrom": 2.149}, "Si": {"number": 0.569, "median_distance_angstrom": 1.716}, "Zr": {"number": 1.028, "median_distance_angstrom": 2.182}}, "O": {"Hf": {"number": 1.896, "median_distance_angstrom": 2.117}, "Si": {"number": 0.311, "median_distance_angstrom": 1.643}, "Zr": {"number": 0.912, "median_distance_angstrom": 2.136}}, "Si": {"N": {"number": 1.171, "median_distance_angstrom": 1.716}, "O": {"number": 2.914, "median_distance_angstrom": 1.643}}, "Zr": {"N": {"number": 1.254, "median_distance_angstrom": 2.182}, "O": {"number": 5.068, "median_distance_angstrom": 2.136}}}, "spectrum": {"note": "Near and below the gap it includes the defect states that so fast a quench leaves.", "photon_energy_ev": [2.9, 3.4, 3.9, 4.4, 4.9, 5.4, 5.9, 6.4, 6.9], "epsilon_2": [0.0, 0.0, 0.009, 0.252, 0.836, 1.812, 2.706, 3.567, 4.35]}, "notes_on_the_results": {"remarks": ["HSE06's highest filled and lowest empty levels at Γ, which may be a defect's, lie 4.38, 4.07, 4.15, 3.88 eV apart in the cells. It puts the six levels on each side of the gap 0.92 eV further apart, on average, than r²SCAN does.", "Tauc's line is fitted to the cells' mean r²SCAN spectrum of independent electrons, raised by that much, where α is 30,000 to 200,000 cm⁻¹. α first reaches 10,000 cm⁻¹ at 4.30 eV and 100,000 cm⁻¹ at 5.00 eV.", "The cells' own indices are 2.182, 2.186, 2.186, 2.162, and those cells' mean density is 7.507 g/cm³."]}, "run_times": ["melt and quench on the learned potential PET-MAD-S 1.6 (with VASP's single points, to correct its pressure), 6 runs (102 to 105 atoms): 4,093 to 10,891 s each on 4 vCPUs (AMD EPYC, Intel Xeon).", "r²SCAN+rVV10 relaxation in VASP, 6 runs (102 to 105 atoms): 217 to 1,092 s each on 16 vCPUs (AMD EPYC, Intel Xeon).", "r²SCAN response to a field in VASP, 4 runs (102 atoms): 1,118 to 1,822 s each on 16 vCPUs (AMD EPYC).", "r²SCAN+rVV10 force constants in VASP, 4 runs (102 atoms): 279 to 1,154 s each on 16 vCPUs (AMD EPYC).", "r²SCAN+rVV10 elastic constants in VASP, 6 runs (102 to 105 atoms): 766 to 1,476 s each on 16 vCPUs (AMD EPYC, Intel Xeon).", "HSE06 levels in VASP, 4 runs (102 atoms): 190 to 318 s each on 16 vCPUs (AMD EPYC, Intel Xeon).", "r²SCAN optical spectrum in VASP, 4 runs (102 atoms): 424 to 794 s each on 16 vCPUs (AMD EPYC, Intel Xeon)."]}